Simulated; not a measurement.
{"formula": "KRaTaS4", "space_group": "P2_1/m", "property": "relaxed structure and formation energy", "method": {"name": "r²SCAN+rVV10", "program": "dft", "known_error": "On compounds with a large volume per atom in our tests, it missed measured formation enthalpies by 0.06 eV per atom and volumes by 1.7% on average."}, "notes": ["A learned potential took the relaxation's first steps, and DFT finished it. No distortion of lower symmetry was looked for, except any that an order of spins or orbitals brings, so the crystal may be unstable against one.", "The values with spin–orbit coupling rest on a further run, with no atom moved. All the others leave it out.", "The hull is built from a list of measured and predicted phases of these elements, in the same method. Most of those were relaxed by a learned potential and then loosely by DFT, which in a few left the potential's cell as it was.", "In our tests the cohesive energies of 22 transition metals missed by 0.4 eV per atom on average, and a compound carries its elements' errors in proportion.", "A label such as S1 counts that element's sites, in the structure's order.", "The formation energy is relative to bcc K, bcc Ra, bcc Ta and orthorhombic S₈.", "Our list of phases has no other structure of this formula, so none was compared.", "Nearly all the compounds of Ra from which the hull is built are copies of like elements' compounds, so a missing competing phase is likelier than usual.", "Radium has no stable isotope, so this crystal is radioactive.", "The gap in r²SCAN+rVV10 is typically 20 to 30% too narrow, by our tests."], "values": {"formation_energy_eV_per_atom": -1.664, "energy_above_hull_meV_per_atom": 19, "cohesive_energy_eV_per_atom": 4.98, "band_gap_eV": 2.92, "gap_is_direct": false, "least_direct_gap_eV": 2.94, "density_g_per_cm3": 4.48, "volume_Å3_per_atom": 30.44, "magnetic_order": "none", "formation_energy_with_spin_orbit_eV_per_atom": -1.662, "band_gap_with_spin_orbit_eV": 2.92, "least_direct_gap_with_spin_orbit_eV": 2.94, "dimensions_of_bonding": 3, "is_polar": false, "nearest_neighbours_Å": {"Ta–S": 2.26, "K–S": 3.23, "Ra–S": 3.23}, "neighbours": {"K": "8 S at 3.23 to 3.57 Å", "Ra": "8 S at 3.23 to 3.61 Å [1 more S at 4.07 Å]", "Ta": "4 S (2 at 2.26, 1 at 2.27 and 1 at 2.29 Å) [TaS₄ tetrahedron, angles 104 to 112°]", "S1": "1 Ta at 2.29 Å, 3 Ra (1 at 3.33 and 2 at 3.61 Å) and 1 K at 3.53 Å", "S2": "1 Ta at 2.27 Å, 1 Ra at 3.23 Å and 3 K (1 at 3.23 and 2 at 3.57 Å)", "S3": "1 Ta at 2.26 Å, 2 Ra at 3.27 and 3.41 Å and 2 K at 3.36 and 3.41 Å"}, "shortest_distances_of_other_pairs_Å": {"Ra–Ta": 3.82}, "lowest_mixture_of_other_formulas": [{"formula": "Ra3Ta2S8", "space_group": "P2/m", "share_of_atoms": 0.619, "formation_energy_eV_per_atom": -1.806, "structure_is_by_analogy": true}, {"formula": "K3TaS4", "space_group": "Pnma", "share_of_atoms": 0.381, "formation_energy_eV_per_atom": -1.481, "structure_is_from": "the Materials Project"}], "energy_above_that_mixture_meV_per_atom": 19}, "structure": {"cell": {"a": 7.222, "b": 6.942, "c": 8.923, "beta": 107.71}, "sites": [["K", "2e", 0.203, 0.25, 0.4267], ["Ra", "2e", 0.2755, 0.25, 0.952], ["Ta", "2e", 0.7008, 0.25, 0.7821], ["S", "2e", 0.8633, 0.25, 0.0462], ["S", "2e", 0.9086, 0.25, 0.636], ["S", "4f", 0.5007, 0.0072, 0.2692]], "relaxed_in": "r²SCAN+rVV10", "before_relaxation": {"source": "a guess, made by putting other elements into another crystal's structure, with its cell estimated from like compounds, by learned potentials and a fit to DFT's volumes", "space_group": "P2_1/m", "cell": {"a": 7.286, "b": 6.993, "c": 8.97, "beta": 106.54}, "sites": [["K", "2e", 0.2136, 0.25, 0.4343], ["Ra", "2e", 0.2684, 0.25, 0.9499], ["Ta", "2e", 0.7035, 0.25, 0.7833], ["S", "2e", 0.8638, 0.25, 0.0437], ["S", "2e", 0.9111, 0.25, 0.6377], ["S", "4f", 0.4947, 0.0051, 0.2648]]}}, "notes_on_the_results": {"notes": ["Through its 8 S, Ra shares edges with 4 Ra and 4 Ta, and corners with 2 Ra. Through its 4 S, Ta shares edges with 4 Ra. That count leaves out K.", "The relaxed crystal is itself among the listed phases, one built by analogy with a form of KBaTaS₄.", "No moments survive from a start with parallel spins.", "The band gap is indirect, from a point near k = (0.3, 0, 0.2) to Γ. The least direct gap lies at Γ. Here k is in the reciprocal axes of the conventional cell."]}, "run_times": {"relaxation_and_ground_state": ["The learned potential PET-MAD, first guess at the structure, which DFT may not use (14 atoms): 7 s on 4 vCPUs (AMD EPYC).", "r²SCAN+rVV10 single point, 2 runs (14 atoms): 30 s (18 k-points) and 77 s (24 k-points, spin-polarised) on 4 vCPUs (Intel Xeon).", "r²SCAN+rVV10 single point (14 atoms, 96 k-points): 17 s on 16 vCPUs (Intel Xeon).", "r²SCAN+rVV10 relaxation (14 atoms, 24 k-points, 8 steps): 86 s on 16 vCPUs (Intel Xeon).", "r²SCAN+rVV10 single point with band energies, 2 runs (14 atoms, 24 k-points): 14 s (bands at 25 k-points) and 27 s (bands at 74 k-points) on 16 vCPUs (Intel Xeon).", "r²SCAN+rVV10+SOC single point with band energies (14 atoms, 18 k-points, bands at 13 k-points): 74 s on 16 vCPUs (Intel Xeon).", "Together these used 66 vCPU-minutes."]}}